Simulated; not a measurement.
{"formula": "Mg2Ti3O8", "space_group": "P6_3mc", "property": "point defect", "of": {"defect": "interstitial H"}, "method": {"name": "HSE06 supercell at one k-point, with the atoms held where r²SCAN left them after a search in PBEsol, and corrected for its size", "program": "VASP 6.6.1, with our DFT code for the band gap and the permittivities, and pydefect 0.10.1 for the correction"}, "notes": ["Charges from +1 to −1 were calculated, in a supercell of 78 atoms whose images lie 10.2 Å apart. There, at one mean-value k-point, away from Γ, VASP relaxed eleven defect structures with PBEsol, and then, with r²SCAN, the best at each charge that the defect held. A relaxation stops, often at its first step in the second functional, once it is predicted to gain under 4 meV more in the first or 8 meV in the second, and that gain is counted. One that runs out of steps may have up to 50 meV left. The size correction (after Kumagai and Oba) uses a static permittivity of 8 to 83 by axis.", "Only its likeliest places were calculated, so a lower one may have been missed. Only the nearest neighbours are listed, so longer bonds may be left out.", "In such a compound of Ti, HSE06's gap may be too wide as well as too narrow, and the levels' depths err with it.", "The remaining notes are on the crystal's structure and ground state.", "In a wide-gap oxide of Ti, V, Nb, Ta, Mo or W, the gap in r²SCAN is typically 0 to 15% below the measured edge of absorption, by our tests."], "caution": "The crystal's structure or ground state is in some doubt; see the notes after the results.", "values": {"host_band_gap_eV": 4.39, "stable_charges": [1, 0], "further_charges_may_be_stable": true, "transition_levels": [{"charges": "+1/0", "above_valence_band_eV": 3.91, "below_conduction_band_eV": 0.48}]}, "structure": {"cell": {"a": 5.915, "c": 9.341}, "sites": [["Mg", "2b", "1/3", "2/3", 0], ["Mg", "2b", "1/3", "2/3", 0.3931], ["Ti", "6c", 0.1628, 0.8372, 0.6726], ["O", "2a", 0, 0, 0.0649], ["O", "2b", "1/3", "2/3", 0.7856], ["O", "6c", 0.1634, 0.8366, 0.2713], ["O", "6c", 0.4811, 0.5189, 0.5503]], "relaxed_in": "r²SCAN", "starting_structure": "a calculated one from the Materials Project"}, "ground_state": {"method": "r²SCAN", "program": "our DFT code", "energy_above_hull_meV_per_atom": 48, "magnetic_order": "none"}, "notes_on_the_results": {"notes": ["VASP then ran HSE06 on two of the defect's structures and on the perfect cell, with the atoms held. Those are the states that were stable in r²SCAN or might become so, and the hybrid hasn't tested any other charge. The valence-band top is the perfect cell's highest level, moved by r²SCAN's step from its k-point to the true top, and the gap of 4.4 eV is HSE06's by our DFT code.", "As the Fermi level rises through the gap, the defect's charge goes from +1 to 0. (+1/0) lies 3.91 eV above the valence-band top and 0.48 eV below the conduction-band bottom. No negative state was found to be stable in the gap (but no starting structure put a second electron into the first one's distortion).", "Counting from the valence-band top, the study from r²SCAN's energies, in the same gap, has (+1/0) at 3.71 eV. That study's energy at a charge of 0 isn't plain r²SCAN's, whose self-interaction tends to spread a carrier. The trapped electron's energy is taken from its orbital, as calculated in the same structure without that carrier.", "At a charge of +1, it has 1 O at 1.00 Å. At a charge of 0, with one unpaired electron and 75% of the atoms' spin on two Ti, it has 1 O at 0.98 Å.", "With self-interaction taken out, the study in r²SCAN traps an electron 0.68 eV from the conduction-band bottom, at a charge of 0. Methods can differ by half an eV or more on such a carrier, even on one structure.", "The remaining notes are on the crystal's structure and ground state.", "Learned potentials relaxed some other structures of this formula and put them higher, and DFT didn't calculate them, so one may still be lower."], "on_the_method": {"known_error": "This sort of defect wasn't checked systematically, but donors' levels deeper than 0.1 eV were 0.3 eV from measured ones on average, and anion vacancies' 0.5 eV."}}, "run_times": {"this_property": ["Our DFT code, r²SCAN single point (26 atoms, 48 k-points): 7 s on 4 vCPUs (Intel Xeon 6975P-C).", "Our DFT code, HSE06 single point with band energies (26 atoms, 32 k-points, bands at 1 k-point): 62 s on 16 vCPUs (AMD EPYC).", "Our DFT code, r²SCAN single point with band energies (26 atoms, 75 k-points, bands at 4 k-points): 15 s on 4 vCPUs (Intel Xeon 6975P-C).", "Our DFT code, r²SCAN DFPT Γ-point phonons, permittivity and Born charges with their ground state (26 atoms, 48 k-points, further k-points of its own for the field's response): 72 s on 16 vCPUs (AMD EPYC).", "pydefect, finite-size charge corrections, 19 runs: 2 to 3 s each on 4 vCPUs (Intel Xeon), summing to 39 s.", "Its runs, timed or not, include those on the perfect crystal, and the semilocal search for the defect's structures."]}}